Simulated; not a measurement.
{"formula": "Ni3IrSb8", "space_group": "P2/m", "property": "Mössbauer parameters", "of": {"nucleus": "193Ir"}, "method": {"name": "r²SCAN", "program": "dft", "known_error": "These runs use's own PAW data, which differ from the ground state's."}, "notes": ["Spin–orbit coupling is left out, which can move the gradients at and beside Ir and Sb. In our tests it moved some heavy elements' by next to nothing, and Bi's in Bi₂Se₃ by over half."], "structure": {"cell": {"a": 5.267, "b": 3.866, "c": 12.719, "beta": 90.06}, "sites": [["Ni", "1a", 0, 0, 0], ["Ni", "2n", 0.4993, 0.5, 0.2465], ["Ir", "1c", 0, 0, 0.5], ["Sb", "2m", 0.2177, 0, 0.8211], ["Sb", "2m", 0.22, 0, 0.3148], ["Sb", "2n", 0.2821, 0.5, 0.0682], ["Sb", "2n", 0.2931, 0.5, 0.5724]], "relaxed_in": "r²SCAN", "starting_structure": "a calculated one, made by putting other elements into a structure from the Materials Project or the Crystallography Open Database and relaxing it with the learned potential PET-OMat"}, "values": {"sites": {"Ir": {"isomer_shift_mm_per_s": 0.01, "quadrupole_splitting_mm_per_s": 1.45, "Vzz_1e21_V_per_m2": 9.4, "asymmetry": 0.15, "Vzz_axis": "along b"}}}, "ground_state": {"method": "r²SCAN", "program": "dft", "energy_above_hull_meV_per_atom": 29, "magnetic_order": "none"}, "notes_on_the_results": {"notes": ["The parameters are for atoms at rest. Velocities are for the γ ray of 73 keV. The splitting has the sign of eQVzz, for the ground level's tabulated quadrupole moment Q of +751 mb (Stone, IAEA, INDC(NDS)-0833, 2021).", "By Löwdin's projections in the DFT code, Ir's d orbitals hold 8.20 electrons, and dxy + dx²−y² − (dxz + dyz)/2 − dz² is −0.04, with z along the axis of Vzz. These counts move charge from anions to cations, so they compare only between sites with like neighbours, and to about 0.03 electron. A positive imbalance makes Vzz more positive, but uneven p orbitals, which aren't counted, often outweigh it.", "The isomer shift is against Ir metal, from the density at the nucleus by a straight line that is fitted to the measured shifts of 7 sites. So few sites make the known error itself unsure, and five of them are complex ions, which we calculated in salts of our own choice."]}, "run_times": {"this_property": ["r²SCAN single point with electric field gradients (12 atoms, 728 k-points): 24 s on 16 vCPUs (Intel Xeon).", "r²SCAN single point with electric field gradients on a coarser k-mesh as a check (12 atoms, 336 k-points): 2.9 min on 4 vCPUs (Intel Xeon).", "r²SCAN single point (12 atoms, 336 k-points): 25 s on 16 vCPUs (AMD EPYC).", "Together these used 25 vCPU-minutes."]}}